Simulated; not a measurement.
{"formula": "LaNiCu2", "space_group": "R3m", "property": "Bader charges", "method": {"name": "r²SCAN, with Bader's analysis of the density", "program": "our DFT code", "known_error": "In our tests on over 100 crystals, our DFT code's and VASP's mean charges of an element differed by 0.01 e in the median, and by about 0.3 e at most, in perchlorates, where our DFT code's match a calculation with all the electrons."}, "notes": ["Sites are numbered by element in the order of the structure's list, and are given only where an element's atoms differ by 0.05 e or more.", "A Bader charge is not an oxidation state: in a salt it's usually smaller, and in an alloy it also counts how the atoms share the space.", "Our own script averages the atoms' charges, and gives any maximum of the density on a bond between two like atoms of a non-metal or metalloid to those atoms.", "Electrons between the atoms, as in an electride, count as an atom's unless the density has a maximum there."], "structure": {"cell": {"a": 4.15, "c": 14.43}, "sites": [["La", "3a", 0, 0, 0], ["Ni", "3a", 0, 0, 0.1973], ["Cu", "3a", 0, 0, 0.5062], ["Cu", "3a", 0, 0, 0.8034]], "relaxed_in": "r²SCAN", "starting_structure": "a calculated one from the Alexandria database"}, "values": {"mean_charges_e": {"La": 1.4, "Ni": -0.59, "Cu": -0.41}, "charges_of_unlike_sites_e": {"Cu1": -0.33, "Cu2": -0.48}, "mean_basin_volumes_Å3": {"La": 23.1, "Ni": 16.4, "Cu": 16.1}}, "ground_state": {"method": "r²SCAN", "program": "our DFT code", "energy_above_hull_meV_per_atom": 25, "magnetic_order": "none"}, "run_times": {"this_property": ["Our DFT code, r²SCAN single point with Bader charges (4 atoms, 3,584 k-points): 45 s on 4 vCPUs (AMD EPYC)."]}}